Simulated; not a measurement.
{"title": "On HfF₄(100), AlCl(CH₃)₂ hands one Cl to one Hf atom that has 1 already, and leaves with one of the surface's halogen atoms", "sort": "barrier of a ligand exchange", "process": "A model of a step in thermal atomic layer etching. Materials and reagents are varied systematically, so this pair needn't be a known or workable etch.", "equation": "F* + AlCl(CH₃)₂ → Cl* + AlF(CH₃)₂", "notation": "A star marks what is bound to the surface. Each gas is the one written molecule, though some would condense or form dimers, as those of Al and Ga do strongly.", "surface": "HfF₄(100). The reacting atom is one of the top Hf atoms, chosen for its low coordination. Before any exchange it has 6 F as neighbours, of which 1 F is terminal. Only paths that hand the ligand to that atom were searched. It already carries 1 Cl in place of as many of the surface's F, in the lowest form that a search with the potential and DFT's relaxations found.", "series": [{"series": "On fluorides and fluorinated surfaces, AlCl(CH₃)₂ hands one Cl to a metal atom that has 1 already, and leaves with one of the surface's halogen atoms", "what_changes": "the surface", "here": "HfF₄(100)"}, {"series": "On HfF₄(100), a reagent hands one Cl to one Hf atom that has 1 already, and leaves with one of the surface's halogen atoms", "what_changes": "the reagent", "here": "AlCl(CH₃)₂"}, {"series": "On HfF₄(100), AlCl(CH₃)₂ hands one Cl after another to one Hf atom", "what_changes": "the number that the atom has already", "here": 1}], "method": {"slab": "The slab was cut from the crystal, at r²SCAN+rVV10's lattice, as a stoichiometric and nonpolar one whose ending the learned potential PET-MAD chose. Both its sides were relaxed in r²SCAN+rVV10 before its lowest atoms were held. For this record DFT relaxed all but the 54 held atoms of the slab's 160 (Hf₃₂ClF₁₂₇), in a periodic cell of 12.51 by 12.51 Å at 104° (1.52 nm²) that is 30 Å high.", "dft": "Plane-wave PAW DFT, with a cutoff of 570 eV (around which the plane waves fade out), the Γ point alone, Gaussian smearing of 0.02 eV and a dipole correction. Each gas is one molecule in a box, at the same cutoff. Structures were converged on r²SCAN+rVV10's own forces, to 0.03 eV/Å unless a doubt says otherwise, by our optimiser, in which a learned potential only chooses the next point. Each energy is then a single point with a search for lower electronic states, magnetic ones included. The values in HSE06-D3(BJ), rev-vdW-DF2, RPBE and ωB97M-V are such single points on r²SCAN+rVV10's structures, and not those methods' own minima or saddles. RPBE has no dispersion term, so can put a state that dispersion binds, as it does a large adsorbed molecule, far too high.", "search": "Paths were searched with the potential PET-MAD (PET-MAD-S 1.6, learned from r²SCAN without spin), with D3(BJ) added. From 16 choices of reacting atoms it relaxed 249 poses with the bonds half made, tried to climb from 49 of them to saddles, and drove the bonds from 20 other starts, and found 27 paths, repeats included. The choices were of these sorts: Al goes to a terminal F that isn't bonded to that Hf atom; Al goes to a bridging F of the same Hf atom; Al goes to a bridging F that isn't bonded to that Hf atom. 6 of the lowest paths were then tried in the DFT run that was kept. The record gives one that runs downhill from the gas if there is one, and otherwise the lowest, preferring those without side reactions. Each saddle has a negative curvature in DFT, and was followed down on both sides. A lower path, or another reaction altogether, may exist. Any barrier between the gas and the path's start wasn't searched for in DFT. Where a path's products lie above its saddle, it was ranked mostly by their energy in the potential. The potential also searched for deeper bound states, from about 30 starts in which the ligand had already passed. In r²SCAN+rVV10, none had a rise to the products over 0.1 eV above the path's largest.", "zero_point_terms": "They are harmonic, from the vibrations of 19 atoms at and around the reacting bonds, with all the others held.", "warnings": "The optimiser's points go through the program's interface for dynamics, which can warn of a trajectory's energy whenever the search jumps to an unrelated structure. A real change of electronic state at a given structure shows against its single point, and is then listed as a doubt."}, "known_errors": ["This sort missed our check against the temperatures at which chlorosilanes begin to exchange Cl for F on fluoride powders, which tests only an order. Over 14 cases, the path's highest point over the free reagent in r²SCAN+rVV10 put 16 of 22 like pairs (73%) in the measured order, where the mark was 75% and chance gives 50%. No other reagent or sort of surface was tested. Si(CH₃)₄, which doesn't react, lay above SiCl₄ on 5 of the 5 fluorides that have both values, where the mark was 5 of 6. No single step's measured barrier was found.", "A search with twice the effort and another seed led DFT to a highest saddle or a product over 0.1 eV lower in 8 of 28 repeated cases (by up to 1.19 eV), and to another sort of outcome in 3. On bare oxides alone, it found a lower one in 4 of 7. A finer k-mesh changed 14 cases' energies by 0.003 eV on average (0.4% of their mean size), and by at most 0.01.", "Molecules and crystals passed our check of the changes between like cases, against measured or tabulated enthalpies, which include the vibrations that these energies lack. r²SCAN+rVV10's mean errors, with their shares of the enthalpies' mean size, were 0.17 eV (5%) for 19 sublimations of halides, 0.10 eV (9%) for 13 gaseous dimers and adducts, 0.31 eV (33%) for 9 gas reactions that each exchange two to four F for Cl (half of it from InF₃ alone) and 0.33 eV (35%) for 4 reactions that form gaseous acetylacetonates. In the first two groups its values mostly lie above the enthalpies. On r²SCAN+rVV10's structures the four shares were 4, 8, 50 and 52% in HSE06-D3(BJ); 11, 10, 39 and 46% in rev-vdW-DF2; 43, 42, 41 and 53% in RPBE; 4, 5, 35 and 24% in ωB97M-V.", "Energies are electronic ones, extrapolated to no smearing, with no zero-point, thermal or entropy terms and no spin–orbit coupling. They hold for this slab and coverage, and the slab's size wasn't varied for this case."], "doubts": ["Some of these results are doubtful; see the notes after them."], "reacting_bonds": {"site_and_mechanism": "Al goes to a terminal F that isn't bonded to that Hf atom", "bonds_to_form": ["Cl162–Hf30", "Al161–F142"], "bonds_to_break": ["Al161–Cl162"]}, "outcome": "One saddle was found on the path. The step's largest rise is from the adsorbed complex to the products apart.", "values": [{"quantity": "barrier", "definition": "The energy of the saddle less that of the adsorbed complex. The path itself starts 0.26 eV above the latter, and no barrier between those two was calculated.", "eV": {"r²SCAN+rVV10": 0.81, "HSE06-D3(BJ)": 0.79, "rev-vdW-DF2": 0.72, "RPBE": 0.6, "ωB97M-V": 0.78}, "agreement": "The slab's 4 methods with dispersion span 0.09 eV, or 11% of r²SCAN+rVV10's value.", "zero_point_term_to_add_eV": {"r²SCAN+rVV10": -0.02}}, {"quantity": "saddle's energy from the gas", "definition": "The energy of the saddle less that of the reactants apart. It's negative where the saddle lies below the gas's level.", "eV": {"r²SCAN+rVV10": -1.03, "HSE06-D3(BJ)": -0.97, "rev-vdW-DF2": -0.78, "RPBE": 0.2, "ωB97M-V": -1.07}, "agreement": "The slab's 4 methods with dispersion agree on the sign, and span 0.29 eV, or 28% of r²SCAN+rVV10's value. RPBE, without dispersion, has the opposite sign to r²SCAN+rVV10.", "zero_point_term_to_add_eV": {"r²SCAN+rVV10": 0.04}}, {"quantity": "reverse barrier", "definition": "The energy of the saddle less that of the path's end.", "eV": {"r²SCAN+rVV10": 0.33, "HSE06-D3(BJ)": 0.28, "rev-vdW-DF2": 0.26, "RPBE": 0.12, "ωB97M-V": 0.33}, "agreement": "The slab's 4 methods with dispersion span 0.07 eV, or 21% of r²SCAN+rVV10's value.", "zero_point_term_to_add_eV": {"r²SCAN+rVV10": -0.02}}, {"quantity": "largest rise", "definition": "Each method's own largest rise from one state to a later one, between the reactants and the products, among the states that it calculated. In r²SCAN+rVV10 it's from the adsorbed complex to the products apart.", "eV": {"r²SCAN+rVV10": 2.16, "HSE06-D3(BJ)": 2.1, "rev-vdW-DF2": 1.87, "RPBE": 1.14, "ωB97M-V": 2.11}, "agreement": "The slab's 4 methods with dispersion span 0.29 eV, or 13% of r²SCAN+rVV10's value.", "zero_point_term_to_add_eV": {"r²SCAN+rVV10": -0.06}}, {"quantity": "adsorption energy", "definition": "The energy of the adsorbed complex less that of the reactants apart. It's negative where the gas binds. That state is a chemically bound adduct, with Al161–F141 formed. Only places near the reacting sites were searched.", "eV": {"r²SCAN+rVV10": -1.84, "HSE06-D3(BJ)": -1.76, "rev-vdW-DF2": -1.5, "RPBE": -0.4, "ωB97M-V": -1.86}, "agreement": "The slab's 4 methods with dispersion agree on the sign, and span 0.36 eV, or 20% of r²SCAN+rVV10's value. RPBE, without dispersion, has the same sign as r²SCAN+rVV10.", "zero_point_term_to_add_eV": {"r²SCAN+rVV10": 0.06}}, {"quantity": "reaction energy", "definition": "The energy of the products apart less that of the reactants apart. It's negative where the step releases energy. The surface after was relaxed from this path's end, and may not be in its lowest form.", "eV": {"r²SCAN+rVV10": 0.32, "HSE06-D3(BJ)": 0.34, "rev-vdW-DF2": 0.37, "RPBE": 0.73, "ωB97M-V": 0.25}, "agreement": "The slab's 4 methods with dispersion agree on the sign, and span 0.12 eV, or 38% of r²SCAN+rVV10's value. RPBE, without dispersion, has the same sign as r²SCAN+rVV10.", "zero_point_term_to_add_eV": {"r²SCAN+rVV10": 0.0}}, {"quantity": "reaction energy before anything leaves", "definition": "The energy of the path's end less that of the reactants apart.", "eV": {"r²SCAN+rVV10": -1.36, "HSE06-D3(BJ)": -1.25, "rev-vdW-DF2": -1.03, "RPBE": 0.08, "ωB97M-V": -1.4}, "agreement": "The slab's 4 methods with dispersion agree on the sign, and span 0.37 eV, or 27% of r²SCAN+rVV10's value. RPBE, without dispersion, has the opposite sign to r²SCAN+rVV10.", "zero_point_term_to_add_eV": {"r²SCAN+rVV10": 0.06}}, {"quantity": "desorption energy of what leaves", "definition": "The energy of the products apart less that of the path's end. It includes the surface's relaxation afterwards, and no barrier to it was searched for.", "eV": {"r²SCAN+rVV10": 1.67, "HSE06-D3(BJ)": 1.59, "rev-vdW-DF2": 1.4, "RPBE": 0.66, "ωB97M-V": 1.65}, "agreement": "The slab's 4 methods with dispersion agree on the sign, and span 0.27 eV, or 16% of r²SCAN+rVV10's value. RPBE, without dispersion, has the same sign as r²SCAN+rVV10.", "zero_point_term_to_add_eV": {"r²SCAN+rVV10": -0.05}}, {"quantity": "reaction energy once the surface has settled", "definition": "The same equation's energy, with the surface after in the lowest form that a separate search found for the ligand on that atom. It was relaxed by DFT, at a cutoff of 570 eV throughout, and no path to it was calculated. This record's doubts don't cover that form.", "eV": {"r²SCAN+rVV10": 0.15, "rev-vdW-DF2": 0.16, "RPBE": 0.4, "HSE06-D3(BJ)": 0.12, "ωB97M-V": 0.1}, "agreement": "The slab's 4 methods with dispersion agree on the sign, and span 0.06 eV, or 40% of r²SCAN+rVV10's value. RPBE, without dispersion, has the same sign as r²SCAN+rVV10."}], "rate_constants": {"about": "log₁₀ of rates in s⁻¹ over one saddle at one site, by harmonic transition-state theory. Each takes its method's energies, and r²SCAN+rVV10's quantum vibrations of the atoms that the zero-point terms cover, with those under 50 cm⁻¹ raised to that. The spread is that of the methods with dispersion. It isn't the whole error, since tunnelling, other paths, anharmonic motion and the other atoms' entropy are left out. None is given where a barrier is too low for the theory, or from a molecule that the method binds by under 3kT. They haven't been checked against measurements, and aren't rates of growth or etching.", "tables": [{"of": "From the adsorbed complex over the saddle. The molecule can desorb instead, so this doesn't rank gases by how readily they react. The products lie above this saddle, so the whole step can be far slower.", "rates": [{"celsius": 150, "log10_per_second": {"r²SCAN+rVV10": 3.6, "HSE06-D3(BJ)": 3.9, "rev-vdW-DF2": 4.7, "RPBE": 6.2, "ωB97M-V": 4.0}, "spread_in_decades": 1.1}, {"celsius": 250, "log10_per_second": {"r²SCAN+rVV10": 5.5, "HSE06-D3(BJ)": 5.7, "rev-vdW-DF2": 6.4, "RPBE": 7.5, "ωB97M-V": 5.8}, "spread_in_decades": 0.9}, {"celsius": 350, "log10_per_second": {"r²SCAN+rVV10": 6.7, "HSE06-D3(BJ)": 6.9, "rev-vdW-DF2": 7.5, "RPBE": 8.5, "ωB97M-V": 7.0}, "spread_in_decades": 0.8}]}, {"of": "Backwards from the path's end over the saddle. The molecule can desorb instead, so this doesn't rank gases by how readily they react.", "rates": [{"celsius": 150, "log10_per_second": {"r²SCAN+rVV10": 9.5, "HSE06-D3(BJ)": 10.1, "rev-vdW-DF2": 10.4, "RPBE": 12.0, "ωB97M-V": 9.5}, "spread_in_decades": 0.9}, {"celsius": 250, "log10_per_second": {"r²SCAN+rVV10": 10.2, "HSE06-D3(BJ)": 10.7, "rev-vdW-DF2": 10.9, "RPBE": null, "ωB97M-V": 10.2}, "spread_in_decades": 0.7}, {"celsius": 350, "log10_per_second": {"r²SCAN+rVV10": 10.7, "HSE06-D3(BJ)": 11.1, "rev-vdW-DF2": 11.3, "RPBE": null, "ωB97M-V": 10.8}, "spread_in_decades": 0.6}]}]}, "notes": ["The potential also found a route to the products apart with no saddle, whose top it puts at +0.3 eV, so the gas may be able to leave without crossing this one.", "The bond Al161–F142 is already made at the path's start, so the reagent is chemically bound there, and any barrier to that bond's forming is unknown.", "The first search's path had its top at -1.03 eV from the reactants apart in r²SCAN+rVV10, and a saddle at which none of the step's bonds was clearly changing. So the search was repeated from another seed. That gave a path whose saddles and end reach -1.03 eV, and whose reaction energy is +0.32 eV. It may have had no saddle, or a higher start. It was less sound or not clearly better, so this record gives the first. The first's reaction energy is +0.32 eV."], "states": {"about": "All of these are r²SCAN+rVV10's, unless a key names another method. An atom's number is its place in the cell, and a bonded neighbour is any atom within about 1.3 times the sum of the covalent radii, which at a saddle can be a mere contact. Energies count from the surface before the step, with any arriving gas far away. An imaginary wavenumber is from DFT's curvature along a direction that the optimiser's model gave, so its size is a lower limit. A slab's gap and edges are those of the whole thin slab at its k-points, surface states and underside included, so they aren't the material's own. Where a molecule has no bound empty level, its LUMO is a state of its box. The dipole is the whole cell's, and is positive where its positive end is on top.", "in_order": [{"state": "the surface before the step", "is": "a minimum", "bonded_neighbours_Å": {"Hf30": "F128 2.00, F134 2.02, F117 2.02, F139 2.04, F109 2.10, Cl160 2.30", "F142": "Hf21 1.91"}, "bader_charges_e": {"Hf30": 2.82, "F142": -0.7}, "gap_eV": {"r²SCAN+rVV10": 4.68, "HSE06-D3(BJ)": 5.78}, "band_edges_from_the_vacuum_eV": {"r²SCAN+rVV10": {"highest_filled": -9.41, "lowest_empty": -4.72}, "HSE06-D3(BJ)": {"highest_filled": -10.09, "lowest_empty": -4.32}}, "dipole_e_Å": 0.05}, {"state": "the arriving gas", "is": "a molecule of AlC₂H₆Cl", "lengths_Å": {"Al161–Cl162": 2.11}, "bonded_neighbours_Å": {"Al161": "C167 1.94, C163 1.94, Cl162 2.11", "Cl162": "Al161 2.11"}, "bader_charges_e": {"Al161": 2.36, "Cl162": -0.85}, "homo_lumo_gap_eV": {"r²SCAN+rVV10": 5.82, "HSE06-D3(BJ)": 6.49}}, {"state": "the adsorbed complex", "is": "a minimum off the path, the lowest that was found with the gas whole, which may lie at another site", "energy_eV": -1.84, "lengths_Å": {"Al161–Cl162": 2.33, "Al161–F141": 1.86, "Cl162–Hf30": 2.62}, "bonded_neighbours_Å": {"Hf30": "F117 2.06, F134 2.08, F128 2.09, F139 2.09, F109 2.10, Cl160 2.31, Cl162 2.62", "F141": "Al161 1.86, Hf21 2.02", "Al161": "F141 1.86, C163 1.93, C167 1.93, Cl162 2.33", "Cl162": "Al161 2.33, Hf30 2.62"}, "bader_charges_e": {"Hf30": 2.8, "F141": -0.83, "Al161": 2.42, "Cl162": -0.76, "sum over the atoms from the gas": 0.17}, "gap_eV": {"r²SCAN+rVV10": 2.84, "HSE06-D3(BJ)": 3.91}, "dipole_e_Å": 0.36, "other_bonds_since_the_reactants": "F141–Al161 formed"}, {"state": "the path's start", "is": "a minimum", "energy_eV": -1.58, "lengths_Å": {"Cl162–Hf30": 2.54, "Al161–F142": 1.85, "Al161–Cl162": 2.38}}, {"state": "the saddle", "is": "a saddle", "energy_eV": -1.03, "lengths_Å": {"Cl162–Hf30": 2.41, "Al161–F142": 1.77, "Al161–Cl162": 3.84}, "angles_deg": {"Al161–Cl162–Hf30": 91, "Cl162–Al161–F142": 82}, "imaginary_wavenumber_per_cm": 36, "bonded_neighbours_Å": {"Hf30": "F117 2.07, F109 2.10, F134 2.12, F139 2.14, F128 2.17, Cl160 2.34, Cl162 2.41", "F142": "Al161 1.77, Hf21 2.13", "Al161": "F142 1.77, C163 1.92, C167 1.92", "Cl162": "Hf30 2.41"}, "bader_charges_e": {"Hf30": 2.77, "F142": -0.85, "Al161": 2.38, "Cl162": -0.65}, "gap_eV": {"r²SCAN+rVV10": 3.72, "HSE06-D3(BJ)": 4.78}, "dipole_e_Å": 0.79}, {"state": "the path's end", "is": "a minimum", "energy_eV": -1.36, "lengths_Å": {"Cl162–Hf30": 2.41, "Al161–F142": 1.83, "Al161–Cl162": 4.33}, "bonded_neighbours_Å": {"Hf30": "F109 2.05, F117 2.06, F128 2.08, F139 2.11, F134 2.14, Cl162 2.41, Cl160 2.47", "F142": "Al161 1.83, Hf21 2.09", "Al161": "F142 1.83, C163 1.93, C167 1.93, Cl160 2.49", "Cl162": "Hf30 2.41"}, "bader_charges_e": {"Hf30": 2.81, "F142": -0.84, "Al161": 2.41, "Cl162": -0.63}, "gap_eV": {"r²SCAN+rVV10": 2.83, "HSE06-D3(BJ)": 3.89}, "dipole_e_Å": 0.39, "other_bonds_since_the_reactants": "Cl160–Al161 formed"}, {"state": "the surface after the step", "is": "a minimum", "lengths_Å": {"Cl162–Hf30": 2.63}, "bonded_neighbours_Å": {"Hf30": "F134 2.07, F117 2.07, F109 2.09, F139 2.12, F128 2.16, Cl160 2.30, Cl162 2.63", "Cl162": "Hf30 2.63, Hf21 2.75"}, "bader_charges_e": {"Hf30": 2.79, "Cl162": -0.66}, "gap_eV": {"r²SCAN+rVV10": 4.41, "HSE06-D3(BJ)": 5.49}, "band_edges_from_the_vacuum_eV": {"r²SCAN+rVV10": {"highest_filled": -9.17, "lowest_empty": -4.77}, "HSE06-D3(BJ)": {"highest_filled": -9.84, "lowest_empty": -4.35}}, "dipole_e_Å": 0.02, "other_bonds_since_the_reactants": "Hf21–Cl162 formed"}, {"state": "the leaving gas", "is": "a molecule of AlC₂H₆F", "lengths_Å": {"Al161–F142": 1.66}, "bonded_neighbours_Å": {"F142": "Al161 1.66", "Al161": "F142 1.66, C167 1.94, C163 1.94"}, "bader_charges_e": {"F142": -0.89, "Al161": 2.41}, "homo_lumo_gap_eV": {"r²SCAN+rVV10": 6.15, "HSE06-D3(BJ)": 6.69}}]}, "structures": {"about": "Positions in Å of the reacting groups and the atoms that hold them, with the vacuum along +z. The minima and saddles are r²SCAN+rVV10's. The slab is periodic in its plane, so two bonded atoms may be printed a cell apart.", "the path's start": "Hf21 7.75 8.63 17.81; Hf30 4.20 6.57 17.89; F109 5.53 5.97 16.34; F117 3.96 4.52 18.07; F128 5.76 8.03 17.89; F134 3.53 8.31 16.99; F139 2.92 6.03 16.33; F142 7.14 9.00 19.74; Cl160 2.45 6.89 19.38; Al161 6.42 7.93 21.06; Cl162 5.74 6.00 19.83; C163 4.80 8.83 21.59; H164 4.19 8.20 22.25; H165 5.04 9.74 22.16; H166 4.17 9.14 20.76; C167 7.92 7.28 22.08; H168 7.63 6.49 22.78; H169 8.70 6.87 21.44; H170 8.37 8.08 22.68", "the saddle": "Hf21 7.75 8.68 17.84; Hf30 4.30 6.50 17.89; F109 5.40 6.04 16.16; F117 3.78 4.50 18.06; F128 5.77 8.09 17.98; F134 3.55 8.29 17.06; F139 2.83 6.04 16.40; F142 6.98 9.50 19.65; Cl160 2.88 6.99 19.69; Al161 6.34 8.91 21.19; Cl162 6.09 5.61 19.24; C163 4.68 9.78 21.59; H164 4.35 9.56 22.60; H165 4.79 10.87 21.49; H166 3.89 9.48 20.90; C167 7.63 7.81 22.10; H168 7.22 7.41 23.03; H169 7.95 6.98 21.47; H170 8.52 8.39 22.35", "the path's end": "Hf21 7.72 8.67 17.83; Hf30 4.39 6.42 17.80; F109 5.35 6.07 16.02; F117 3.54 4.62 18.31; F128 5.80 7.96 17.76; F134 3.46 8.25 17.19; F139 2.86 6.03 16.41; F142 6.63 9.50 19.42; Cl160 3.92 7.40 20.03; Al161 5.67 8.95 20.88; Cl162 6.31 5.27 18.70; C163 4.66 10.49 21.49; H164 4.53 10.44 22.57; H165 5.19 11.42 21.26; H166 3.68 10.56 21.03; C167 6.78 7.70 21.84; H168 6.29 7.40 22.77; H169 6.99 6.79 21.27; H170 7.74 8.14 22.11"}, "notes_on_the_results": {"doubts": ["At the saddle none of the step's own bonds is clearly forming or breaking: each is either well beyond a bond's length or little changed by the unstable mode, in which Cl162 moves most. So it's either a very loose saddle or that of another motion on the way, such as a group's turning. Values that rest on it are this path's, and a better path may lie lower."]}, "run_times": ["search for low forms with the learned potential PET-MAD and D3(BJ), 4 runs (155 to 160 atoms): 1,530 to 5,680 s each on 16 vCPUs (AMD EPYC, Intel Xeon).", "r²SCAN+rVV10 relaxation, with the learned potential PET-MAD choosing the steps, 22 runs (160 to 170 atoms): 63 to 567 s each on 16 vCPUs (AMD EPYC, Intel Xeon, Intel Xeon 6975P-C).", "r²SCAN+rVV10 single point, with a search for lower electronic states, 28 runs (160 to 170 atoms): 143 to 1,037 s each on 16 vCPUs (AMD EPYC, AMD EPYC 9755, Intel Xeon, Intel Xeon 6975P-C).", "search for a molecule's low forms with the learned potential OrbMol-v2, 2 runs (10 atoms): 18 to 21 s each on 8 vCPUs (AMD EPYC).", "search for the step's paths with the learned potential PET-MAD and D3(BJ), 2 runs (170 atoms): 8,287 to 11,333 s each on 16 vCPUs (AMD EPYC, Intel Xeon).", "r²SCAN+rVV10 relaxation of a molecule in the DFT code, with the learned potential PET-MAD choosing the steps, 4 runs (10 atoms): 19 to 37 s each on 8 vCPUs (AMD EPYC, AMD EPYC 9755).", "r²SCAN+rVV10 single point of a molecule in the DFT code, with a search for lower electronic states, 6 runs (10 atoms): 26 to 54 s each on 8 vCPUs (AMD EPYC, AMD EPYC 9755).", "r²SCAN+rVV10 search for saddles and their ends in the DFT code, with the learned potential PET-MAD choosing the steps, 2 runs (170 atoms): 4,977 to 5,991 s each on 16 vCPUs (AMD EPYC, Intel Xeon).", "rev-vdW-DF2 single point of a molecule in the DFT code, with a search for lower electronic states, 5 runs (10 atoms): 18 to 37 s each on 8 vCPUs (AMD EPYC).", "RPBE single point of a molecule in the DFT code, with a search for lower electronic states, 5 runs (10 atoms): 11 to 20 s each on 8 vCPUs (AMD EPYC, AMD EPYC 9755).", "HSE06-D3(BJ) single point of a molecule in the DFT code, with a search for lower electronic states, 5 runs (10 atoms): 29 to 38 s each on 8 vCPUs (AMD EPYC).", "ωB97M-V single point of a molecule in the DFT code, with a search for lower electronic states, 3 runs (10 atoms): 50 to 133 s each on 8 vCPUs (AMD EPYC, AMD EPYC 9755).", "rev-vdW-DF2 single point, with a search for lower electronic states, 4 runs (160 atoms): 73 to 221 s each on 16 vCPUs (AMD EPYC, Intel Xeon).", "RPBE single point, with a search for lower electronic states, 4 runs (160 atoms): 57 to 171 s each on 16 vCPUs (AMD EPYC, Intel Xeon).", "HSE06-D3(BJ) single point, with a search for lower electronic states (160 atoms): 25 s on one H100.", "ωB97M-V single point, with a search for lower electronic states (160 atoms): 72 s on one H100.", "rev-vdW-DF2 single points on 4 structures in the DFT code, with a search for lower electronic states, 2 runs (170 atoms): 409 to 915 s each on 16 vCPUs (AMD EPYC, Intel Xeon).", "RPBE single points on 4 structures in the DFT code, with a search for lower electronic states, 2 runs (170 atoms): 497 to 715 s each on 16 vCPUs (Intel Xeon).", "HSE06-D3(BJ) single points on 4 structures in the DFT code, with a search for lower electronic states, 2 runs (170 atoms): 107 to 108 s each on one H100.", "ωB97M-V single points on 4 structures in the DFT code, with a search for lower electronic states, 2 runs (170 atoms): 296 to 302 s each on one H100.", "r²SCAN+rVV10 force constants by finite differences in the DFT code, 9 runs (160 to 170 atoms): 857 to 6,346 s each on 16 vCPUs (AMD EPYC, AMD EPYC 9755, Intel Xeon, Intel Xeon 6975P-C).", "r²SCAN+rVV10 force constants by finite differences in the DFT code, 3 runs (10 atoms): 241 to 334 s each on 8 vCPUs (AMD EPYC).", "search for bound states with the learned potential PET-MAD and D3(BJ) (170 atoms): 396 s on 16 vCPUs (AMD EPYC).", "search for low forms with the learned potential PET-MAD and D3(BJ), 2 runs (155 to 160 atoms): 3,051 to 3,122 s each on 32 vCPUs (AMD EPYC).", "HSE06-D3(BJ) single point, with a search for lower electronic states, 2 runs (160 atoms): 26 to 29 s each on one H200.", "ωB97M-V single point, with a search for lower electronic states, 2 runs (160 atoms): 72 to 73 s each on one H200.", "HSE06-D3(BJ) single point, with a search for lower electronic states (160 atoms): 1,745 s on 16 vCPUs (Intel Xeon).", "a run of the DFT code that needed more memory (160 atoms): 2,093 s on 16 vCPUs (Intel Xeon).", "ωB97M-V single point, with a search for lower electronic states (160 atoms): 1,854 s on 32 vCPUs (AMD EPYC).", "r²SCAN+rVV10 relaxation of a molecule in the DFT code, with the learned potential OrbMol-v2 choosing the steps, 2 runs (10 atoms): 19 to 28 s each on 16 vCPUs (AMD EPYC).", "a run of the DFT code that needed more memory, 2 runs (10 atoms): 33 to 49 s each on 8 vCPUs (AMD EPYC).", "ωB97M-V single point of a molecule in the DFT code, with a search for lower electronic states, 2 runs (10 atoms): 17 to 19 s each on one H200."]}